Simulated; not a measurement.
{"material": "amorphous Si₅₀Al₃₃Ca₁₇ oxide", "family": "silicate glasses and oxynitrides", "design": {"base": "Si", "second": "Al", "second_percent": 33, "third": "Ca", "third_percent": 17, "fourth": null, "fourth_percent": 0, "nitrogen": 0}, "nominal_atomic_percent": {"Al": 12.38, "Ca": 6.38, "O": 62.48, "Si": 18.76}, "method": "One cell of this glass, which learned potentials quenched from the melt and DFT then relaxed. One cell's values scatter about the glass's. Springs kept the hot anions from pairing. So fast a quench leaves more disorder than a real glass has, and the composition may really crystallise or unmix. VASP then calculated the cells in r²SCAN+rVV10 at one k-point, without spin. A cell counts as relaxed if no force is over 0.15 eV/Å. A learned potential proposes how the ions follow a strain or a field, and directions in which it slides are pinned. That can leave one cell's modulus a fifth too high. The moduli are Voigt's averages, an upper bound. Neighbours are counted within 1.32 times the cation's usual distance to its three nearest anions, and their means are over the cations. The mean bond length averages each kind of bond's median. The formation energy is from the elements' crystals and molecules, whose runs had their own cutoff and k-meshes, with no correction. The electrons' responses are plain r²SCAN's. The spectrum is of independent electrons on a finer mesh, with the empty bands raised by HSE06's shift. Tauc's line is fitted where α is 30,000 to 200,000 per cm, and no gap is given where it ends well below the cells' lowest transitions. The index is at 633 nm, from ε∞ in a finite field, with that spectrum's dispersion.", "check_against_measurements": {"summary": "Against measurements on dense films and bulk glasses of oxides and oxynitrides, this method's mean error, and its root-mean-square error in a change, were: density 1% low and 5% (45 cases); Young's modulus 18% low and 21% (29 cases); index 1% high and 3% (34 cases); dielectric constant κ 3% low and 37% (76 cases); Tauc gap 13% low and 23% (31 cases, and 1 with no value). Over amorphous materials of all sorts, they were 1% high and 2% for 50 bond lengths, and 1% high and 13% for 53 coordination numbers. No formation energy or thermal conductivity was compared.", "properties": {"density": {"bar": "met", "least_change_taken_as_resolved": "12%"}, "Young's modulus": {"bar": "missed, with an error in a change of 21% (23% among films), against a bar of 11% and 64% for predicting no change", "least_change_taken_as_resolved": "26%"}, "refractive index": {"bar": "missed, with an error in a change of 4.1% among films, against a bar of 3.5% and 19% for predicting no change", "least_change_taken_as_resolved": "7%"}, "dielectric constant κ": {"bar": "missed, with an error in a change of 37% (45% among films), against a bar of 15% and 90% for predicting no change", "least_change_taken_as_resolved": "57%"}, "Tauc gap": {"bar": "missed, with an error in a change of 23%, against a bar of 9% and 39% for predicting no change", "least_change_taken_as_resolved": "26%"}, "mean bond length": {"bar": "missed, with an error in a change of 2.7% among films, against a bar of 2% and 22% for predicting no change", "least_change_taken_as_resolved": "4%"}, "mean coordination number": {"bar": "missed, with an error in a change of 13% (15% among films), against a bar of 10% and 69% for predicting no change", "least_change_taken_as_resolved": "17%"}}}, "atoms_in_the_cell": {"Al": 12, "Ca": 6, "O": 60, "Si": 18}, "density_g_per_cm3": 2.746, "youngs_modulus_gpa": 94.139, "mean_coordination": 4.417, "mean_bond_length_angstrom": 1.852, "formation_energy_ev_per_atom": -3.117, "static_dielectric_constant": 6.45, "refractive_index": 1.597, "tauc_gap_ev": 6.474, "bulk_modulus_gpa": 58.92, "shear_modulus_gpa": 38.153, "electronic_dielectric_constant": 2.515, "hse06_gap_between_levels_at_gamma_ev": 5.347, "failures": [], "structure_from_the_learned_potential": {"cubic_cell_side_angstrom": 10.73, "positions_angstrom": {"Al": [[7.098, 6.94, 6.016], [6.982, 1.291, 9.157], [5.45, 10.086, 0.525], [4.319, 6.774, 5.001], [3.26, 2.944, 1.067], [9.97, 7.915, 6.791], [4.061, 1.144, 5.071], [8.017, 4.705, 2.923], [7.97, 10.633, 2.749], [9.304, 2.008, 4.425], [9.695, 0.329, 8.341], [1.687, 6.786, 10.032]], "Ca": [[6.488, 7.488, 2.497], [6.052, 8.275, 8.83], [6.304, 2.394, 1.575], [6.843, 1.963, 6.171], [2.202, 9.075, 7.994], [2.563, 5.438, 2.736]], "O": [[8.295, 8.941, 3.176], [8.154, 0.921, 7.902], [2.59, 7.312, 0.706], [8.471, 6.407, 3.079], [4.163, 8.482, 2.594], [7.796, 4.343, 1.222], [10.124, 0.704, 9.969], [1.109, 2.934, 6.438], [3.719, 10.261, 0.658], [6.477, 10.698, 1.811], [2.488, 6.981, 4.503], [4.713, 6.167, 1.72], [8.598, 7.244, 9.818], [9.629, 9.207, 8.16], [7.881, 5.288, 5.596], [4.243, 5.158, 4.29], [2.213, 1.61, 1.128], [8.942, 2.866, 5.994], [7.18, 6.492, 7.809], [3.222, 2.049, 8.175], [2.058, 0.245, 9.558], [0.597, 5.466, 10.001], [1.738, 4.044, 4.169], [4.316, 9.303, 7.757], [2.829, 6.802, 8.705], [4.452, 2.779, 10.493], [0.624, 8.117, 9.603], [6.25, 10.572, 9.786], [6.047, 7.019, 4.591], [10.726, 7.695, 3.704], [0.646, 0.839, 7.58], [10.568, 5.082, 5.674], [2.019, 4.165, 0.869], [2.506, 0.782, 5.769], [4.222, 8.835, 5.123], [7.878, 1.116, 4.028], [4.045, 0.281, 3.555], [1.968, 9.403, 3.883], [0.939, 10.145, 1.014], [8.473, 4.633, 9.311], [8.796, 7.759, 5.467], [9.246, 3.756, 3.782], [4.474, 6.518, 6.739], [9.351, 0.552, 1.865], [6.516, 3.94, 3.421], [5.314, 0.297, 6.002], [4.263, 3.248, 2.455], [1.142, 2.889, 9.409], [2.234, 5.174, 6.708], [4.853, 2.688, 4.997], [0.805, 8.387, 6.128], [6.525, 8.665, 6.596], [10.676, 1.04, 4.89], [10.073, 3.482, 0.399], [4.152, 4.49, 8.456], [5.833, 2.364, 8.293], [5.33, 8.273, 0.349], [7.673, 2.351, 10.411], [9.348, 9.254, 0.225], [9.805, 6.499, 7.753]], "Si": [[1.763, 1.606, 8.71], [4.101, 7.533, 1.202], [3.428, 5.707, 7.641], [0.773, 3.986, 10.559], [9.767, 8.374, 9.679], [10.147, 10.628, 0.647], [1.325, 4.353, 5.648], [4.95, 3.827, 3.838], [5.146, 9.469, 6.394], [2.278, 0.168, 0.493], [8.536, 3.71, 10.657], [8.515, 6.096, 8.623], [1.062, 1.41, 5.957], [9.151, 4.369, 5.413], [1.321, 8.089, 4.578], [3.578, 9.508, 3.707], [4.43, 2.942, 8.858], [9.111, 7.708, 3.829]]}}, "structure_relaxed_by_dft": {"cubic_cell_side_angstrom": 10.707, "positions_angstrom": {"Al": [[7.083, 6.923, 5.997], [6.965, 1.281, 9.128], [5.432, 10.062, 0.516], [4.316, 6.776, 4.991], [3.248, 2.94, 1.077], [9.944, 7.91, 6.782], [4.061, 1.144, 5.061], [7.998, 4.691, 2.917], [7.937, 10.615, 2.75], [9.288, 1.995, 4.402], [9.675, 0.332, 8.314], [1.671, 6.782, 10.009]], "Ca": [[6.477, 7.462, 2.478], [6.037, 8.239, 8.812], [6.284, 2.389, 1.565], [6.833, 1.981, 6.155], [2.203, 9.072, 7.975], [2.541, 5.441, 2.736]], "O": [[8.276, 8.929, 3.165], [8.134, 0.924, 7.871], [2.569, 7.304, 0.71], [8.458, 6.39, 3.064], [4.157, 8.432, 2.6], [7.77, 4.33, 1.219], [10.107, 0.709, 9.94], [1.104, 2.922, 6.429], [3.702, 10.217, 0.673], [6.45, 10.675, 1.807], [2.486, 6.969, 4.512], [4.702, 6.127, 1.686], [8.571, 7.22, 9.798], [9.59, 9.187, 8.137], [7.868, 5.275, 5.568], [4.235, 5.168, 4.268], [2.203, 1.606, 1.137], [8.945, 2.856, 5.979], [7.164, 6.462, 7.783], [3.224, 2.045, 8.15], [2.061, 0.245, 9.543], [0.581, 5.461, 9.977], [1.758, 4.019, 4.163], [4.311, 9.286, 7.746], [2.821, 6.803, 8.688], [4.439, 2.758, 10.481], [0.615, 8.116, 9.582], [6.226, 10.542, 9.753], [6.042, 7.016, 4.569], [0.002, 7.673, 3.688], [0.649, 0.831, 7.561], [10.561, 5.079, 5.65], [2.014, 4.163, 0.873], [2.51, 0.77, 5.761], [4.216, 8.816, 5.117], [7.844, 1.118, 4.03], [4.057, 0.281, 3.545], [1.968, 9.387, 3.859], [0.92, 10.12, 1.02], [8.457, 4.608, 9.287], [8.779, 7.742, 5.454], [9.237, 3.742, 3.764], [4.484, 6.504, 6.727], [9.314, 0.573, 1.868], [6.507, 3.918, 3.424], [5.317, 0.304, 5.988], [4.252, 3.234, 2.46], [1.146, 2.892, 9.384], [2.243, 5.156, 6.704], [4.832, 2.699, 5.007], [0.798, 8.383, 6.115], [6.52, 8.644, 6.58], [10.654, 1.023, 4.872], [10.051, 3.461, 0.41], [4.147, 4.493, 8.473], [5.829, 2.369, 8.274], [5.316, 8.253, 0.341], [7.654, 2.327, 10.39], [9.301, 9.246, 0.227], [9.791, 6.485, 7.731]], "Si": [[1.764, 1.603, 8.69], [4.089, 7.505, 1.191], [3.432, 5.704, 7.637], [0.768, 3.981, 10.538], [9.731, 8.363, 9.66], [10.111, 10.619, 0.649], [1.336, 4.341, 5.642], [4.937, 3.827, 3.836], [5.144, 9.455, 6.384], [2.264, 0.161, 0.503], [8.516, 3.687, 10.635], [8.5, 6.071, 8.6], [1.062, 1.398, 5.94], [9.144, 4.36, 5.397], [1.32, 8.081, 4.568], [3.581, 9.485, 3.695], [4.425, 2.936, 8.845], [9.091, 7.694, 3.818]]}}, "run_times": ["melt and quench on the learned potential PET-MAD-S 1.6 (with VASP's single points, to correct its pressure), 6 runs (96 to 99 atoms): 4,259 to 7,549 s each on 4 vCPUs (AMD EPYC, Intel Xeon).", "r²SCAN+rVV10 relaxation in VASP, 6 runs (96 to 99 atoms): 359 to 980 s each on 16 vCPUs (AMD EPYC, Intel Xeon).", "r²SCAN response to a field in VASP, 4 runs (96 to 99 atoms): 851 to 1,695 s each on 16 vCPUs (AMD EPYC, Intel Xeon).", "r²SCAN+rVV10 force constants in VASP, 4 runs (96 to 99 atoms): 547 to 868 s each on 16 vCPUs (AMD EPYC, Intel Xeon).", "r²SCAN+rVV10 elastic constants in VASP, 6 runs (96 to 99 atoms): 595 to 1,084 s each on 16 vCPUs (AMD EPYC, Intel Xeon).", "HSE06 levels in VASP, 4 runs (96 to 99 atoms): 132 to 221 s each on 16 vCPUs (AMD EPYC).", "r²SCAN optical spectrum in VASP, 4 runs (96 to 99 atoms): 464 to 767 s each on 16 vCPUs (AMD EPYC, Intel Xeon)."]}